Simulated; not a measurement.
{"formula": "CaBr4", "space_group": "P-1", "property": "band gap", "method": {"name": "HSE06, without phonons or spin–orbit coupling, but for the values that name the coupling", "program": "dft", "known_error": "In our tests on 150 semiconductors to which it gave 1 to 4 eV, HSE06 missed the measured gap by 0.3 eV on average, and was up to about 1 eV too narrow in ionic ones."}, "notes": ["HSE06's band edges were sought on its k-mesh, at points where the ground state's bands lie at or near their edges, and where its own levels pointed to a narrower gap. So a place that symmetry doesn't fix is usually taken from those bands, and is only rough.", "In our tests on 16 gaps under 4 eV, HSE06 with the coupling was 0.2 eV narrower than measured on average, and it can be 1 eV narrower in an ionic crystal.", "Coordinates of k are in the reciprocal axes of the conventional cell."], "structure": {"cell": {"a": 5.564, "b": 7.809, "c": 7.986, "alpha": 69.92, "beta": 86.03, "gamma": 69.92}, "sites": [["Ca", "2i", 0.1508, 0.1742, 0.1101], ["Br", "2i", 0.0973, 0.658, 0.6086], ["Br", "2i", 0.2194, 0.5088, 0.1624], ["Br", "2i", 0.2805, 0.9713, 0.854], ["Br", "2i", 0.3837, 0.8122, 0.4222]], "relaxed_in": "r²SCAN+rVV10", "starting_structure": "a calculated one from the Alexandria database"}, "values": {"band_gap_eV": 2.94, "gap_type": "indirect, but nearly direct", "valence_top_at": "zone-boundary point k = (0.5, 0.5, 0.5)", "conduction_bottom_at": "near k = (0.33, 0.31, 0.11)", "least_direct_gap_eV": 2.95, "least_direct_gap_at": "zone-boundary point k = (0.5, 0.5, 0.5)", "band_gap_with_spin_orbit_eV": 2.87}, "ground_state": {"method": "r²SCAN+rVV10", "program": "dft", "energy_above_hull_meV_per_atom": 16, "band_gap_eV": 2.11, "magnetic_order": "none"}, "notes_on_the_results": {"notes": ["The gap with spin–orbit coupling is HSE06's, less the 0.07 eV that the coupling takes from the gap in r²SCAN on this structure."]}, "run_times": {"this_property": ["HSE06 single point with band energies (10 atoms, 36 k-points, bands at 8 k-points): 11 s on 16 vCPUs (Intel Xeon).", "r²SCAN single point (10 atoms, 36 k-points): 10 s on 4 vCPUs (Intel Xeon).", "r²SCAN single point (10 atoms, 140 k-points): 7 s on 16 vCPUs (Intel Xeon).", "r²SCAN single point with band energies (10 atoms, 36 k-points, bands at 156 k-points): 9 s on 16 vCPUs (Intel Xeon).", "r²SCAN single point with band energies, 3 runs (10 atoms, 36 k-points): from 9 s (bands at 24 k-points) to 12 s (bands at 15 k-points) on 4 vCPUs, summing to 31 s.", "r²SCAN+SOC single point with band energies (10 atoms, 36 k-points, with a search for the band edges over many further k-points): 24 s on 16 vCPUs (Intel Xeon).", "Together these used 16 vCPU-minutes.", "Of these, the runs added for a study of the band edges with spin–orbit coupling (methods run: r²SCAN, r²SCAN+SOC) used 13 vCPU-minutes.", "A calculation may also rest on runs that weren't added for it."]}}